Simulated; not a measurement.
{"step": "AlH(CH3)2* → Al(CH3)2* + H*", "face": "NiAl(110)", "about": "Part of a network of reactions for the thermal atomic layer deposition of NiAl on itself. The slab was cut from the crystal at rev-vdW-DF2's lattice (a = 2.881 Å), and is 6.2 Å thick, with its lowest 50% of atoms held and Al and Ni outermost. In rev-vdW-DF2 it had the lowest surface energy of 8 endings of 5 low-index faces that aren't polar, each in its smallest cell, at chemical potentials midway between those of the film's equilibria with its two neighbouring solids. In rev-vdW-DF2's tests of this slab with Cl, CO and an adatom, a finer k-mesh than the energies' moved an energy of adsorption by up to 0.02 eV (1.2%), a wider cell (where the site was the same) by 0.01 eV (1.1%), and more held layers by 0.04 eV (2.9%), where the percentages are of those energies' mean size.", "method": "Plane-wave PAW DFT in our DFT code. rev-vdW-DF2 made the structures and vibrations, from starts that learned potentials proposed, and r²SCAN+rVV10, optB88-vdW and RPBE are single points on those structures. optB88-vdW is close kin to rev-vdW-DF2, so their agreement shows little, and RPBE has no dispersion, so it binds large fragments too weakly. A star marks what is adsorbed. Each fragment is alone in its cell on a clean face, where a film that grows is crowded and rough. Energies are electronic, with no zero-point energy unless they say so. The slab is Al32Ni32, with its lowest 32 atoms held, in a cell of 0.94 nm² by 22.5 Å, with a dipole correction. Its k-mesh is 2×2 shifted for structures and 3×3 for energies, which are extrapolated from a Gaussian smearing of 0.2 eV. Each energy had a search for lower electronic states. rev-vdW-DF2's also tested for a magnet, and the other methods have spin only where it found one. Wavenumbers are with the slab held still, so by the reduced mass the stretch of a bond to one of its atoms is too low, by up to about half where that atom is much the lighter. Reactants and products are each at their lowest found, and apart, from runs that aren't among those timed here. For a metal complex that any cycle doses, a whole silane, H2, O2, O3 and N2O, that is only among the forms in which it lands from the gas. Free molecules and solids were relaxed in rev-vdW-DF2 too, in cells and meshes of their own, and each method has one cutoff for them and the slab. Atoms count as bonded within 1.22 times the sum of their covalent radii plus 0.1 Å, and hollows of different stacking aren't told apart.", "search": "The learned potential PET-MAD began 18 scans and 40 guesses with the bonds half made, and refined the lowest, which it also tried at 24 other places. Another learned potential climbed from 32 copies of the lowest tops. DFT tried 1 of the lowest paths, and a lower one may exist. Moves between sites and conformers are taken to be faster than the step. One calculator jumped between all these structures, which is the likely cause of any warning on its trajectory's energy.", "known_errors": ["Against 15 barriers of small molecules on Ru, Rh, Ir and NiAl, derived from measurements (three are those of functionals that match molecular beams, one of them RPBE), the mean absolute error was 0.41 eV (46% of the mean size) in rev-vdW-DF2, 0.50 (55%) in r²SCAN+rVV10, 0.35 (39%) in optB88-vdW and 0.16 (18%) in RPBE. On average rev-vdW-DF2 put the 7 from the gas 0.56 eV (77%) too low, the 5 splittings on the surface 0.29 eV (31%) too low and the 3 recombinations 0.28 eV (22%) too high. In rev-vdW-DF2, 29 differences between them of over 0.2 eV (0.87 on average) were 58% off, and 86% had the right sign. So rev-vdW-DF2 missed our pass mark (0.2 eV and 25%, with differences under 50% off and 85% right in sign). RPBE met it. Trends between faces are barely tested. No measured case had a halogen, a precursor or a large ligand, or was on Mo or a silicide.", "In all 26 whole reactions that were checked against tabulated enthalpies (of metal halides, carbonyls and RuO₄), all four methods put the way from the gaseous precursor to the film too far uphill, by a mean 1.6 to 1.9 eV a molecule (47% to 57% of the mean size). Their spread doesn't show this error, and how it's shared among the steps is unknown.", "A random 162 steps were searched again on PET-MAD alone, about three times as hard and from another seed. In rev-vdW-DF2 its top was over 0.1 eV lower (about 14% of a typical barrier) in 24, and that much higher in 11. Only 10 of the lower ones were converged saddles that lead to the products, and those were at most 0.5 eV lower.", "As a test of the program alone, VASP made r²SCAN+rVV10 single points on the same structures for 1099 steps of smaller fragments without spin. Its barriers differed from our DFT code's by a mean 0.004 eV (0.6% of their mean size), and by at most 0.03."], "outcome": "The top is a saddle that was converged on DFT's forces, with a negative curvature along its mode. DFT relaxations from its two sides gave the structures before and after it. Those could stop at 0.05 eV/Å, so either may be a shelf and no true minimum.", "top_above_the_reactants_eV": {"rev-vdW-DF2": 0.06, "r²SCAN+rVV10": 0.05, "optB88-vdW": 0.08, "RPBE": 0.06, "range": "0.03 eV, of values near zero (0.03 eV without RPBE)"}, "top_above_the_free_molecule_eV": {"rev-vdW-DF2": -1.72, "r²SCAN+rVV10": -2.04, "optB88-vdW": -1.64, "RPBE": -1.01, "range": "1.03 eV, 64% of their mean size (0.40 eV without RPBE)", "signs": "agree"}, "reaction_energy_eV": {"rev-vdW-DF2": -0.1, "r²SCAN+rVV10": -0.14, "optB88-vdW": -0.07, "RPBE": -0.11, "range": "0.07 eV, 67% of their mean size (0.07 eV without RPBE)", "signs": "agree"}, "rates": {"about": "By transition-state theory, at kT/h over the highest in free energy of the top and the two sides, with no tunnelling, diffusion or count of equivalent paths. Where two fragments meet, a constant is per site, and is to be multiplied by both coverages. The adsorbate's atoms vibrate harmonically on a rigid slab, with imaginary modes and those under 50 cm⁻¹ raised to that, which understates the entropy of what is loosely bound.", "°C": [200, 300, 400], "forward": {"rev-vdW-DF2_zero_point_change_to_the_top_eV": -0.05, "rev-vdW-DF2_prefactor_over_the_top_at_300_°C_per_s": "1.2e+13", "log10_rate_constant_per_s": {"rev-vdW-DF2": [12.9, 13.0, 13.1], "r²SCAN+rVV10": [13.0, 13.1, 13.1], "optB88-vdW": [12.7, 12.8, 12.9], "RPBE": [13.0, 13.1, 13.1], "range": [0.3, 0.3, 0.2], "range_without_RPBE": [0.3, 0.3, 0.2]}}, "backward": {"rev-vdW-DF2_zero_point_change_to_the_top_eV": -0.03, "rev-vdW-DF2_prefactor_over_the_top_at_300_°C_per_s": "6.2e+12", "log10_rate_constant_per_s": {"rev-vdW-DF2": [11.3, 11.6, 11.8], "r²SCAN+rVV10": [10.9, 11.3, 11.6], "optB88-vdW": [11.5, 11.7, 11.9], "RPBE": [11.3, 11.6, 11.8], "range": [0.6, 0.4, 0.3], "range_without_RPBE": [0.6, 0.4, 0.3]}}, "from_the_gas": {"about": "Of an ideal gas that is trapped at every collision, and then either leaves or takes this step, on 15 sites a nm².", "collisions_per_site_and_s_at_10_Pa": [11000.0, 9600.0, 8900.0], "log10_chance_per_collision": {"rev-vdW-DF2": [0.0, 0.0, 0.0], "r²SCAN+rVV10": [0.0, 0.0, 0.0], "optB88-vdW": [0.0, 0.0, 0.0], "RPBE": [0.0, 0.0, 0.0], "range": [0.0, 0.0, 0.0], "range_without_RPBE": [0.0, 0.0, 0.0]}}}, "in_rev-vdW-DF2": {"apart": {"AlH(CH3)2*": "Al to 2 Al and 2 Ni; H to 1 Ni", "Al(CH3)2*": "Al to 2 Al and 2 Ni", "H*": "H to 1 Al and 2 Ni"}, "along_the_path": {"before": {"eV_against_the_top_on_the_structures_mesh": -0.08, "parting_Al1–H10_Å": 1.91, "bonded": "Al to 2 Al and 2 Ni; H to 1 Ni"}, "top": {"eV_against_the_top_on_the_structures_mesh": 0.0, "parting_Al1–H10_Å": 2.54, "bonded": "Al to 2 Al and 2 Ni; H to 1 Ni"}, "after": {"eV_against_the_top_on_the_structures_mesh": -0.11, "parting_Al1–H10_Å": 3.18, "bonded": "Al to 2 Al and 2 Ni; H to 1 Al and 2 Ni"}}, "at_the_top": {"bonds_to_the_slab_Å": {"Al1–Ni(s)": [2.53, 2.54], "Al1–Al(s)": [2.92, 2.93], "H10–Ni(s)": [1.56]}, "own_bonds_Å": {"Al1–C2": 1.99, "Al1–C6": 1.99}, "bader_charge_e": 0.12, "bader_charges_e": {"Al1": 1.97, "C2": -0.72, "C6": -0.71}, "work_function_eV": {"clean": 4.89, "with_it": 4.71}, "d_band_centre_of_the_bonded_atoms_when_clean_eV": -1.53, "largest_move_of_a_slab_atom_Å": 0.11, "wavenumbers_cm-1": "326i 51 63 69 85 103 141 146 153 220 417 551 558 575 617 634 714 1167 1175 1379 1383 1388 1396 1555 2905 2906 2979 2981 2984 2989", "structure_Å": "Al1 0.00 0.00 2.01; C2 -1.38 0.91 3.12; H3 -1.96 0.13 3.65; H4 -2.11 1.57 2.63; H5 -0.85 1.51 3.88; C6 1.37 -0.88 3.15; H7 0.84 -1.57 3.83; H8 2.18 -1.45 2.67; H9 1.84 -0.10 3.77; H10 0.97 2.18 1.12; Al(s) -1.71 1.20 -0.05; Al(s) 1.72 -1.20 -0.02; Ni(s) 0.84 1.18 -0.07; Ni(s) -0.77 -1.11 -0.13"}}, "run_times": ["a search for a fragment's poses with the learned potential PET-MAD (74 atoms): 594 s on 16 vCPUs (AMD EPYC).", "a search for a step's saddles with the learned potential PET-MAD (74 atoms): 995 s on 16 vCPUs (AMD EPYC).", "rev-vdW-DF2 search for a saddle and its ends in our DFT code, with the learned potential PET-MAD choosing the steps (74 atoms): 202 s on 16 vCPUs (AMD EPYC).", "rev-vdW-DF2 relaxation of a slab in our DFT code (64 atoms): 23 s on 16 vCPUs (AMD EPYC).", "rev-vdW-DF2 single point on a slab in our DFT code, with a search for lower electronic states, 3 runs (64 to 74 atoms): 11 to 221 s each on 16 vCPUs (AMD EPYC).", "r²SCAN+rVV10 single point on a slab in our DFT code, with a search for lower electronic states, 2 runs (64 to 74 atoms): 71 to 106 s each on 16 vCPUs (AMD EPYC).", "optB88-vdW single point on a slab in our DFT code, with a search for lower electronic states, 2 runs (64 to 74 atoms): 18 to 33 s each on 16 vCPUs (AMD EPYC).", "RPBE single point on a slab in our DFT code, with a search for lower electronic states, 2 runs (64 to 74 atoms): 17 to 22 s each on 16 vCPUs (AMD EPYC).", "searches for saddles and their ends with a learned potential, and not DFT (74 atoms): 27 s on one shared H100.", "rev-vdW-DF2 force constants of an adsorbate by finite differences in our DFT code, 2 runs (74 atoms): 261 to 310 s each on 16 vCPUs (AMD EPYC)."]}